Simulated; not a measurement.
{"what": "The passage of one Pb atom through monolayer 1T-ZrS₂ with two S vacancies, one in each face and as close as they can be.", "series": ["Metals through monolayer 1T-ZrS₂ with two S vacancies, one in each face and as close as they can be (the metal changes)", "Pb through openings in monolayer 1T-ZrS₂ (the opening changes)", "Pb through sheets with two chalcogen vacancies, one in each face and as close as they can be (the sheet changes)"], "method": "Plane-wave PAW DFT in our DFT code, with a smooth cutoff about 330 eV, Gaussian smearing of 0.01 eV, a dipole correction and a search for lower electronic states at each minimum and top. Structures, and every value that names no other method, are from r²SCAN+rVV10 on Γ alone, at its own lattice constant. The values of HSE06+rVV10, rev-vdW-DF2, RPBE are single points at those structures, and not their own minima or saddles. HSE06's rVV10 has our DFT code's own fitted damping. RPBE has no dispersion. Each value under energies includes the change that r²SCAN+rVV10 gave on a Γ-centred 3×3 k-mesh. The periodic cell is neutral, with one guest, and the sheet free-standing, with no substrate, metal film or field. Energies are static, with no zero-point or thermal terms, and with collinear spin and no spin–orbit coupling.", "search": "The learned potential PET-MAD-S 1.6 proposed the structures: it dropped the atom on up to ten spots of each face (or of one, where they're alike) and put it at 16 random places in the sheet, all within 3.4 Å of the defect's middle, and relaxed 9 ways through, of which 2 had their minima relaxed in DFT. The minima and tops given here were then relaxed in r²SCAN+rVV10, with every atom free and the cell fixed, the tops by a climbing elastic band. The atom was also dropped into the widest channel in r²SCAN+rVV10 itself. The path is the lowest over all those hops, which may be joined through copies by symmetry. Hops that looked far lower than the highest weren't climbed. No path was tried on which the atom stays behind in place of one of the sheet's, so a lower route may exist. The landings and the path were chosen on the coarser k-mesh. In choosing the deepest minimum, one more within 0.15 eV of the lowest was also compared on the finer one.", "lab_check": "The barriers are unchecked, as we found no measured one for a metal's passage through a known opening. Against related measurements, mostly on supported sheets or bulk crystals, r²SCAN+rVV10 missed two of our marks. Taking a top under the free atom's energy plus 0.3 eV as passable, it gave 4 of 5 reported outcomes (3 of them inferred with DFT's help), but not the only one that was blocked, Au at bilayer silica. For K on graphene it gave a binding 46% (0.46 eV) stronger, and a height just over 7% lower, than those on graphite, against marks of 25% and 7%. It met our marks on 6 bond lengths in graphene's holes (1.2% off on average; 4 are EXAFS fits of N-doped carbon powders) and on adatoms' sites and magnetism (5 of 6 right, but not Co's site).", "known_errors": "The search can miss a lower path or minimum. A second one, with other random starts and twice the effort, moved 5 of 58 random cases' barriers by over 0.1 eV: one down by 0.4 eV (53%), and four up by 8 to 14%. Another learned potential led DFT to a barrier over 0.1 eV lower in 2 of 27 (by 4 to 5%), and to such a deeper minimum in 1 of 28 (by 7% of its binding). Cells about twice as large moved 10 barriers by 0.05 eV on average (1.5% of their mean, but 45% of the smallest), and their binding energies by up to 7%, though the cases that depend most on the k-mesh weren't among them. In 4 cases VASP, on the same structures, differed by up to 0.02 eV in the barrier (at most 8%) and up to 0.13 eV in the binding energy (29% of that one).", "definitions": "A minimum counts if the guest has pulled none of the sheet's atoms from its place and lies within 4.2 Å of the defect's axis, or else only where no other was found. A landing is the lowest such one that an atom dropped from that side relaxed into, which can lie within the sheet, or at which the proposed paths stopped at over 1.9 Å from the middle on that side, if the way from there has the same top. A barrier is the path's top over that landing, so it leaves out the energy to get away again afterwards. The binding energy is the free atom's and the empty sheet's, less that of the deepest minimum that counts, which needn't lie on the path. A height is over the sheet's middle plane, as that lies about the atom. The solid metal is fcc Pb.", "doubts": ["Some of these results are doubtful; see the notes after them."], "empty_sheet": {"cell": "Zr16S30", "unstrained_lattice_constant_A": 3.678, "faces_are_alike": true, "widest_straight_channel_radius_to_the_nuclei_A": 2.24, "cell_moment_muB": {"r²SCAN+rVV10": 2.0, "HSE06+rVV10": 2.0, "rev-vdW-DF2": 2.0, "RPBE": 2.0}, "about_the_moments": "On the finer k-mesh r²SCAN+rVV10 gives the cell 2.22 μB, so these moments, and the splitting of any levels, come partly from the coarser one.", "highest_filled_and_lowest_empty_level_from_the_upper_vacuum_eV": {"r²SCAN+rVV10": [-5.22, -5.12], "HSE06+rVV10": [-5.25, -4.98]}, "about": "This is the lowest form that was found from starts near the plain cut. One whose atoms have hopped to other sites could be lower.", "largest_move_as_the_opening_relaxed_A": 0.41}, "free_atom_moment_muB": {"r²SCAN+rVV10": 2.0, "HSE06+rVV10": 2.0, "rev-vdW-DF2": 2.0, "RPBE": 2.0}, "outcome": "In r²SCAN+rVV10 the cell's moment is 4 μB at the upper landing and 0 at the top, so the barrier assumes that the spin changes freely on the way.", "energies": {"barrier_from_above_eV": {"r²SCAN+rVV10": 1.12, "HSE06+rVV10": 0.75, "rev-vdW-DF2": 1.14, "RPBE": 1.55}, "binding_energy_eV": {"r²SCAN+rVV10": 2.79, "HSE06+rVV10": 2.86, "rev-vdW-DF2": 2.82, "RPBE": 2.17}, "top_over_the_free_atom_eV": {"r²SCAN+rVV10": -1.67, "HSE06+rVV10": -2.11, "rev-vdW-DF2": -1.67, "RPBE": -0.62}, "deepest_minimum_over_the_solid_metal_eV": {"r²SCAN+rVV10": 0.32}, "top_over_the_solid_metal_eV": {"r²SCAN+rVV10": 1.43}, "deepest_minimum_over_an_adatom_on_the_perfect_sheet_eV": {"r²SCAN+rVV10": -0.46, "HSE06+rVV10": -0.61, "rev-vdW-DF2": -0.23, "RPBE": -0.18}, "top_over_an_adatom_on_the_perfect_sheet_eV": {"r²SCAN+rVV10": 0.66, "HSE06+rVV10": 0.14, "rev-vdW-DF2": 0.91, "RPBE": 1.38}}, "agreement": {"barrier_from_above": "The 4 functionals span 0.80 eV (71% of r²SCAN+rVV10's value), and agree on the sign.", "binding_energy": "The 4 functionals span 0.69 eV (25% of r²SCAN+rVV10's value), and agree on the sign.", "top_over_the_free_atom": "The 4 functionals span 1.49 eV (89% of r²SCAN+rVV10's value), and agree on the sign."}, "rates": {"about": "log₁₀ of the passages a second of an atom at the upper landing, by Arrhenius's law with an assumed, and not calculated, attempt frequency of 10¹³ per second. It leaves out getting away on the far side, and the atom's leaving by easier ways.", "at_100_C": {"r²SCAN+rVV10": -2.1, "HSE06+rVV10": 2.9, "rev-vdW-DF2": -2.4, "RPBE": -7.9, "spread_in_decades": 10.8}, "at_400_C": {"r²SCAN+rVV10": 4.6, "HSE06+rVV10": 7.4, "rev-vdW-DF2": 4.5, "RPBE": 1.4, "spread_in_decades": 6.0}}, "landing_from_above": {"height_A": 2.66, "nearest_neighbours_A": {"S": [2.77, 2.77], "Zr": [3.19]}, "guest_hirshfeld_moment_muB": 0.01, "guest_bader_charge_e": 0.42, "largest_move_of_a_sheet_atom_A": 0.35, "cell_moment_muB": {"r²SCAN+rVV10": 4.0, "HSE06+rVV10": 4.0, "rev-vdW-DF2": 2.0, "RPBE": 4.0}, "about_the_moments": "On the finer k-mesh r²SCAN+rVV10 gives the cell 1.79 μB, so these moments, and the splitting of any levels, come partly from the coarser one.", "highest_filled_and_lowest_empty_level_from_the_upper_vacuum_eV": {"r²SCAN+rVV10": [-4.94, -4.82], "HSE06+rVV10": [-4.99, -4.66]}}, "top_of_the_path": {"height_A": 0.0, "nearest_neighbours_A": {"Zr": [2.72, 2.72, 3.26, 3.27]}, "guest_hirshfeld_moment_muB": 0.0, "guest_bader_charge_e": -0.46, "largest_move_of_a_sheet_atom_A": 0.86, "cell_moment_muB": {"r²SCAN+rVV10": 2.0, "HSE06+rVV10": 2.0, "rev-vdW-DF2": 0.0, "RPBE": 0.0}, "about_the_moments": "On the finer k-mesh r²SCAN+rVV10 gives the cell 1.12 μB, so these moments, and the splitting of any levels, come partly from the coarser one.", "highest_filled_and_lowest_empty_level_from_the_upper_vacuum_eV": {"r²SCAN+rVV10": [-5.32, -5.2], "HSE06+rVV10": [-5.37, -5.05]}, "energy_of_bending_the_sheet_alone_eV": 1.62}, "path": {"about": "From above to below, in r²SCAN+rVV10, without the finer mesh. Energies count from the landing from above, and the images' include the smearing's entropy.", "steps": [{"minimum_eV": 0.0, "height_A": 2.66, "nearest_neighbours_A": {"S": [2.77, 2.77], "Zr": [3.19]}}, {"hop": "climbed", "top_eV": 0.2, "images_height_A": [2.66, 2.64, 2.58, 2.51, 2.49], "images_eV": [0.02, 0.07, 0.2, 0.19, 0.09], "images_cell_moment_muB": [2.0, 2.0, 2.0, 0.0, 0.0]}, {"minimum_eV": 0.09, "height_A": 2.49, "nearest_neighbours_A": {"S": [2.78, 2.78], "Zr": [3.39, 3.4]}}, {"hop": "climbed", "top_eV": 1.31, "images_height_A": [2.49, 2.44, 1.85, 0.84, 0.0, -0.85, -1.72, -2.42, -2.49], "images_eV": [0.09, 0.28, 0.73, 1.1, 1.31, 1.1, 0.78, 0.31, 0.09], "images_cell_moment_muB": [0, 0, 0, 0, 0, 0, 0, 0, 0]}, {"minimum_eV": 0.09, "height_A": -2.49, "nearest_neighbours_A": {"S": [2.78, 2.78], "Zr": [3.39, 3.4]}}, {"hop": "a copy of another by symmetry", "top_eV": 0.2, "images_height_A": [-2.49, -2.51, -2.58, -2.64, -2.66], "images_eV": [0.09, 0.19, 0.2, 0.07, 0.02], "images_cell_moment_muB": [0.0, 0.0, 2.0, 2.0, 2.0]}, {"minimum_eV": 0.0, "height_A": -2.66, "nearest_neighbours_A": {"S": [2.77, 2.77], "Zr": [3.19]}}], "crosses_this_far_from_the_axis_A": 0.0}, "structures": {"about": "Cartesian positions in Å, from r²SCAN+rVV10, of the guest and of 24 of the sheet's atoms about its way.", "cell": [[14.714, 0.0, 0.0], [-7.357, 12.742, 0.0], [0.0, 0.0, 17.0]], "empty": ["Zr -1.08 1.88 0.00", "Zr -2.81 4.87 0.00", "S -0.90 3.76 1.49", "S -2.80 2.66 -1.49", "Zr 2.81 -4.87 0.00", "Zr 1.08 -1.88 0.00", "S 2.80 -2.66 1.49", "S 0.90 -3.76 -1.49", "Zr 3.03 1.75 -0.27", "S 4.54 0.57 1.35", "S 2.62 -0.50 -1.39", "Zr 0.93 4.80 -0.05", "S 2.76 3.65 1.35", "S 0.88 2.52 -1.39", "Zr 4.62 -1.59 -0.05", "S 4.75 2.74 -1.58", "S -4.75 -2.74 1.58", "Zr -4.62 1.59 0.05", "S -2.62 0.50 1.38", "S -4.54 -0.57 -1.35", "Zr -0.93 -4.80 0.05", "Zr -3.03 -1.75 0.27", "S -0.88 -2.52 1.39", "S -2.76 -3.65 -1.35"], "landing_from_above": ["Pb 1.95 1.12 2.42", "Zr -0.97 1.75 -0.05", "Zr -2.79 4.83 0.07", "S -0.81 3.65 1.46", "S -2.79 2.64 -1.41", "Zr 2.79 -4.83 0.07", "Zr 1.03 -1.72 -0.05", "S 2.76 -2.53 1.46", "S 0.89 -3.73 -1.41", "Zr 2.90 1.67 -0.58", "S 4.42 0.59 1.27", "S 2.67 -0.60 -1.61", "Zr 0.90 4.82 -0.14", "S 2.72 3.53 1.27", "S 0.81 2.61 -1.61", "Zr 4.62 -1.63 -0.14", "S 4.81 2.78 -1.63", "S -4.73 -2.73 1.58", "Zr -4.61 1.60 0.13", "S -2.59 0.52 1.43", "S -4.53 -0.55 -1.32", "Zr -0.92 -4.79 0.13", "Zr -2.99 -1.73 0.27", "S -0.85 -2.50 1.43", "S -2.74 -3.65 -1.32"], "top_of_the_path": ["Pb 0.00 0.00 0.00", "Zr -1.17 2.35 -0.72", "Zr -2.86 4.98 -0.17", "S -0.92 3.81 1.19", "S -3.19 2.91 -1.93", "Zr 2.86 -4.98 0.16", "Zr 1.17 -2.35 0.72", "S 3.19 -2.91 1.93", "S 0.92 -3.81 -1.20", "Zr 2.81 1.65 -0.21", "S 4.50 0.63 1.45", "S 2.52 -0.78 -1.01", "Zr 0.94 4.92 -0.14", "S 2.63 3.63 1.34", "S 1.04 2.84 -1.75", "Zr 4.61 -1.65 0.23", "S 4.62 2.65 -1.50", "S -4.62 -2.65 1.50", "Zr -4.61 1.65 -0.23", "S -2.52 0.78 1.01", "S -4.50 -0.63 -1.45", "Zr -0.94 -4.92 0.14", "Zr -2.81 -1.65 0.21", "S -1.04 -2.84 1.75", "S -2.63 -3.63 -1.34"]}, "notes_on_the_results": {"doubts": ["The finer k-mesh moved r²SCAN+rVV10's barrier from 1.31 to 1.12 eV, so it probably depends on the cell's size too. On that mesh the guest leaves a band partly filled, which at this coverage costs an energy that a lone atom wouldn't pay."]}, "run_times": ["relaxation with r²SCAN+rVV10 in our DFT code (3 atoms): 7 s on 8 vCPUs (AMD EPYC).", "starting structures, relaxed by the learned potential PET-MAD-S 1.6 (46 atoms): 48 s on 4 vCPUs (AMD EPYC).", "r²SCAN+rVV10 relaxations in our DFT code, with searches for lower electronic states, 20 runs (46 to 47 atoms): 164 to 597 s each on 16 vCPUs (AMD EPYC, Intel Xeon).", "a search for resting places and paths, by the learned potential PET-MAD-S 1.6 (47 atoms): 311 s on 8 vCPUs (AMD EPYC).", "r²SCAN+rVV10 climbing elastic band in our DFT code, with a search for lower electronic states at its top, 3 runs (47 atoms): 432 to 737 s each on 16 vCPUs (AMD EPYC, Intel Xeon).", "single points in our DFT code, with searches for lower electronic states, by r²SCAN+rVV10, rev-vdW-DF2, RPBE, 5 runs (1 to 47 atoms): 110 to 1,219 s each on 16 vCPUs (AMD EPYC, AMD EPYC 9755, Intel Xeon).", "HSE06+rVV10 single point in our DFT code, started from r²SCAN+rVV10's, with searches for lower electronic states, 2 runs (47 atoms): 28 to 43 s each on one H100.", "single points in our DFT code, with searches for lower electronic states, by r²SCAN+rVV10 (46 atoms): 263 s on 16 vCPUs (Intel Xeon).", "HSE06+rVV10 single point in our DFT code, started from r²SCAN+rVV10's, with searches for lower electronic states, 2 runs (1 to 46 atoms): 18 to 54 s each on one H200.", "r²SCAN+rVV10 relaxation of the solid metal in our DFT code (1 atoms): 10 s on 8 vCPUs (AMD EPYC)."]}